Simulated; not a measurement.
{"formula": "ScCuIn5", "space_group": "P4/mmm", "property": "orbital make-up of the electronic states", "method": {"name": "r²SCAN, with Löwdin's projections of the states", "program": "our DFT code", "known_error": "In our tests on 61 crystals, our DFT code and VASP agreed within 0.05 eV on a centre and 1 point on a share nine times in ten, but another choice of orbitals often changes a share by 10 to 60% of itself, and typically moves a centre by 0.1 eV, or by 0.3 for an early metal's d and 0.7 for a metal's p."}, "notes": ["Our DFT code projects the states on free atoms' orbitals, made orthogonal by Löwdin's method, and our own script averages over energy, so counts and shares are approximate.", "A shell's centre is the mean energy of the middle 80% of its filled states, over all its element's atoms, and its marks are the means around their 10% and 90% points. Its count includes its share of the bonds, so a formally empty shell has one too.", "Energies are from the Fermi level, and states are counted down to −12 eV, or −17 for Sc 3d, In 5s and In 5p. A shell may have gaps between its marks, so its centre is a mean and needn't be a level. Weight in a distant band can pull a mark far out, and the centre too.", "Densities of states are of both spins, and are converged to about 5%, except beside narrow peaks and in dips. Those at the Fermi level are averaged over about 0.1 eV, so beside a steep edge they take in its tail.", "The rest of the states lies in shells that aren't named, such as most elements' outer s, or in no orbital, as between the atoms. Most metals' empty p shells aren't projected on, so their neighbours' counts and shares take in part of that weight.", "The d shell of Sc is wide enough to take in part of the neighbours' states, so its weight in the filled states and at the Fermi level can be too high.", "These states are calculated without spin–orbit coupling, which would split In 5p."], "values": {"filled_shells": {"Sc 3d": {"electrons_per_atom": 2.0, "centre_eV": -1.92, "lower_mark_eV": -5.4, "upper_mark_eV": -0.3}, "Cu 3d": {"electrons_per_atom": 9.7, "centre_eV": -3.72, "lower_mark_eV": -4.4, "upper_mark_eV": -2.9}, "In 5s": {"electrons_per_atom": 1.1, "centre_eV": -5.8, "lower_mark_eV": -9.1, "upper_mark_eV": -1.5}, "In 5p": {"electrons_per_atom": 2.1, "centre_eV": -3.65, "lower_mark_eV": -7.9, "upper_mark_eV": -0.8}}, "states_at_the_fermi_level_per_eV_per_atom": 0.38, "mean_states_per_eV_per_atom_in_ranges_from_the_fermi_level": {"−1.5 to 0 eV": 0.38, "−0.3 to 0 eV": 0.39, "0 to 0.3 eV": 0.43, "0 to 1.5 eV": 0.57}, "shares_at_the_fermi_level_percent": {"In 5p": 44, "Sc 3d": 26, "In 5s": 20, "Cu 3d": 5, "the rest": 5}, "states_at_the_fermi_level_per_eV_per_atom_of_its_element": {"Sc 3d": 0.68, "Cu 3d": 0.12, "In 5s": 0.11, "In 5p": 0.23}}, "structure": {"cell": {"a": 4.594, "c": 7.321}, "sites": [["Sc", "1a", 0, 0, 0], ["Cu", "1b", 0, 0, 0.5], ["In", "1c", 0.5, 0.5, 0], ["In", "4i", 0, 0.5, 0.2947]], "relaxed_in": "r²SCAN", "starting_structure": "a calculated one from the Alexandria database"}, "ground_state": {"method": "r²SCAN", "program": "our DFT code", "energy_above_hull_meV_per_atom": 40, "magnetic_order": "none"}, "notes_on_the_results": {"notes": ["Within 1.5 eV of the Fermi level the density of states, per eV and atom and averaged over about 0.1 eV, is highest (1.04) at the upper end of that range. Within 1.5 eV of the Fermi level it is lowest (0.31) at −0.65 eV."]}, "run_times": {"this_property": ["Our DFT code, r²SCAN single point with density of states (7 atoms, 320 k-points, 1,764-point k-mesh for the density of states): 39 s on 4 vCPUs (AMD EPYC)."]}}